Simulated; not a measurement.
{"formula": "Ag2TaV2Se6", "space_group": "C2/m", "property": "orbital make-up of the electronic states", "method": {"name": "r²SCAN, with Löwdin's projections of the states", "program": "our DFT code", "known_error": "In our tests on 61 crystals, our DFT code and VASP agreed within 0.05 eV on a centre and 1 point on a share nine times in ten, but another choice of orbitals often changes a share by 10 to 60% of itself, and typically moves a centre by 0.1 eV, or by 0.3 for an early metal's d and 0.7 for a metal's p."}, "notes": ["Our DFT code projects the states on free atoms' orbitals, made orthogonal by Löwdin's method, and our own script averages over energy, so counts and shares are approximate.", "A shell's centre is the mean energy of the middle 80% of its filled states, over all its element's atoms, and its marks are the means around their 10% and 90% points. Its count includes its share of the bonds, so a formally empty shell has one too.", "The shares of the highest filled and the lowest empty state are means over any states that are degenerate with them. Those within 0.3 eV can differ, since a flatter band nearby can outweigh that state.", "The rest of the states lies in shells that aren't named, such as most elements' outer s, or in no orbital, as between the atoms. Most metals' empty p shells aren't projected on, so their neighbours' counts and shares take in part of that weight.", "These states are calculated without spin–orbit coupling, which would split Se 4p and Ta 5d.", "The remaining notes are on the crystal's structure and ground state.", "r²SCAN can choose the wrong magnetic order, or give one to a crystal that really has none."], "caution": "The crystal's structure or ground state is in some doubt; see the notes after the results.", "values": {"filled_shells": {"Ag 4d": {"electrons_per_atom": 9.8, "centre_eV": -3.97, "lower_mark_eV": -5.0, "upper_mark_eV": -2.3}, "Ta 5d": {"electrons_per_atom": 3.6, "centre_eV": null, "lower_mark_eV": null, "upper_mark_eV": -1.3}, "V 3d": {"electrons_per_atom": 3.7, "centre_eV": -1.52, "lower_mark_eV": -4.4, "upper_mark_eV": -0.2}, "Se 4p": {"electrons_per_atom": 4.7, "centre_eV": -3.39, "lower_mark_eV": -5.5, "upper_mark_eV": -1.2}}, "shares_within_0.3_eV_of_the_valence_band_top_percent": {"V 3d": 61, "Se 4p": 30, "Ag 4d": 3, "Ta 5d": 3, "the rest": 3}, "shares_within_0.3_eV_of_the_conduction_band_bottom_percent": {"V 3d": 64, "Ta 5d": 17, "Se 4p": 14, "Ag 4d": 1, "the rest": 4}, "shares_of_the_highest_filled_state_percent": {"Se 4p": 66, "V 3d": 23, "Ag 4d": 8, "Ta 5d": 1, "the rest": 2}, "shares_of_the_lowest_empty_state_percent": {"V 3d": 69, "Ta 5d": 18, "Se 4p": 8, "the rest": 4}}, "structure": {"cell": {"a": 6.397, "b": 10.931, "c": 6.726, "beta": 87.66}, "sites": [["Ag", "4g", 0, 0.331, 0], ["Ta", "2c", 0, 0, 0.5], ["V", "4h", 0, 0.3474, 0.5], ["Se", "4i", 0.316, 0, 0.734], ["Se", "8j", 0.1701, 0.167, 0.2808]], "relaxed_in": "r²SCAN", "starting_structure": "a calculated one from the Alexandria database"}, "ground_state": {"method": "r²SCAN", "program": "our DFT code", "energy_above_hull_meV_per_atom": 62, "magnetic_order": "antiferromagnetic"}, "notes_on_the_results": {"notes": ["Part of Ta 5d lies far down, among the s bands, which pull its lower mark down to −9.5 eV, and can pull its centre too, which comes out at −3.79 eV, so neither is given as a value.", "Energies are from the valence-band top, and states are counted down to −12 eV, or −17 for Ta 5d, V 3d and Se 4p. A shell may have gaps between its marks, so its centre is a mean and needn't be a level. Weight in a distant band can pull a mark far out, and the centre too.", "The remaining notes are on the crystal's structure and ground state.", "The crystal's relaxation moved far from the starting structure.", "In its magnetic order, a distortion strains the crystal by up to 0.3% and shifts atoms by up to 0.02 Å, which is averaged out in the structure that is given.", "Without a U, the gap in r²SCAN of a compound with moments on an open d shell can be several times too narrow."]}, "run_times": {"this_property": ["Our DFT code, r²SCAN single point with density of states (22 atoms, 80 k-points, 490-point k-mesh for the density of states, spin-polarised): 2.1 min on 16 vCPUs (AMD EPYC)."]}}